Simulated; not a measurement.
{"formula": "Hg3SiSe2F6", "space_group": "P-3m1", "property": "lattice thermal conductivity", "of": {"temperature_K": 300}, "method": {"name": "harmonic phonons by finite displacements in r²SCAN+rVV10", "program": "Our DFT code for the forces and phonopy 4.13 for the interpolation, with our own scripts for the force constants and sums", "known_error": "In our tests of r²SCAN, 11 of 136 crystals with a measured structure had an imaginary mode, and in 7 crystals whose lowest mode was at 20i to 73i cm⁻¹, VASP's lay within 9 cm⁻¹ of it."}, "notes": ["The values leave out spin–orbit coupling.", "The remaining notes are on the crystal's structure and ground state.", "The gap of a halide in r²SCAN+rVV10 is typically 25 to 35% too narrow, by our tests."], "caution": "Some of these results are doubtful; see the notes after them.", "values": {"conductivity_W_per_m_K": null}, "structure": {"cell": {"a": 7.387, "c": 4.465}, "sites": [["Hg", "3e", 0.5, 0, 0], ["Si", "1b", 0, 0, 0.5], ["Se", "2d", "1/3", "2/3", 0.282], ["F", "6i", 0.109, 0.891, 0.2837]], "relaxed_in": "r²SCAN+rVV10", "starting_structure": "a calculated one, made by putting other elements into a structure from the Materials Project or the Crystallography Open Database and relaxing it with the learned potential PET-OMat"}, "ground_state": {"method": "r²SCAN+rVV10", "program": "our DFT code", "energy_above_hull_meV_per_atom": 84, "magnetic_order": "none"}, "notes_on_the_results": {"notes": ["No conductivity was calculated, since the Boltzmann equation needs every phonon to be real.", "There are imaginary modes at 4 of the 4 wavevectors that were calculated. The lowest calculated mode is 55i cm⁻¹ at M. It has 99% of its kinetic energy on F, and moves the atoms mostly perpendicular to c. F moves furthest. So the crystal would distort at 0 K, unless zero-point motion prevents it. Heat can make such a structure stable, which harmonic phonons can't show.", "The remaining notes are on the crystal's structure and ground state.", "The crystal lies 84 meV per atom above another structure of this formula, one from our own calculations in space group P-3m1 too but with its atoms arranged differently."]}, "run_times": {"this_property": ["Our DFT code, r²SCAN+rVV10 single point, 13 runs (12 atoms, 72 k-points): 16 to 50 s each on 4 vCPUs (Intel Xeon), summing to 8.8 min.", "Our DFT code, r²SCAN+rVV10 single point, 28 runs (24 atoms, 36 k-points): 8 to 42 s each on 16 vCPUs, summing to 9.8 min.", "Our DFT code, r²SCAN DFPT permittivity and Born charges with their ground state (12 atoms, 45 k-points, further k-points of its own for the field's response): 18 s on 16 vCPUs (Intel Xeon).", "phonopy, phonon spectrum and thermal properties from given force constants (12 atoms): 3 s on 4 vCPUs (AMD EPYC).", "phonopy, phonon density of states from given force constants (12 atoms): 2 s on 4 vCPUs (AMD EPYC).", "Together these used 3.3 vCPU-hours."]}}